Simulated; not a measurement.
{"formula": "BaAgCu2Cl6", "space_group": "P-1", "property": "plasma frequency and Fermi velocity", "method": {"name": "r²SCAN+U+rVV10 (U = 3 eV on Cu)", "program": "The DFT code and BoltzTraP2 26.3.1", "known_error": "In our tests on 28 metals, its plasma frequencies missed the measured ones by 13% in the median and were mostly too high, most of all in the magnets Fe and FeSn, at 1.7 and 2.6 times the measured."}, "notes": ["BoltzTraP2 interpolated the bands from 1094 irreducible k-points. The sums over the Fermi surface are at 300 K, without spin–orbit coupling. The plasma frequency is Drude's, unscreened. All electrons are taken to have one mean free path λ, which isn't calculated. Correlations that make electrons heavier are left out.", "These figures depend on the U, and this method can leave a real Mott insulator metallic.", "These are the figures of the magnetic order that is given, and can change much with that order.", "The remaining notes are on the crystal's structure and ground state.", "r²SCAN+U+rVV10 can choose the wrong magnetic order, or give one to a crystal that really has none."], "caution": "The crystal's structure or ground state is in some doubt; see the notes after the results.", "values": {"plasma_frequency_eV": 0.68, "rms_fermi_velocity_1e5_m_per_s": 1.01, "resistivity_times_mean_free_path_1e-16_ohm_m2": 133, "lowest_plasma_frequency_eV": 0.3, "highest_plasma_frequency_eV": 1.07, "resistivity_times_mean_free_path_along_best_axis_1e-16_ohm_m2": 64.8, "resistivity_times_mean_free_path_along_worst_axis_1e-16_ohm_m2": 380, "spin_polarisation_of_current_percent": -100}, "structure": {"cell": {"a": 6.55, "b": 6.921, "c": 7.265, "alpha": 92.66, "beta": 113.43, "gamma": 115.25}, "sites": [["Ag", "1a", 0, 0, 0], ["Ba", "1g", 0, 0.5, 0.5], ["Cu", "2i", 0.4963, 0.2626, 0.7731], ["Cl", "2i", 0.1893, 0.7839, 0.2323], ["Cl", "2i", 0.1905, 0.956, 0.7664], ["Cl", "2i", 0.4542, 0.404, 0.2335]], "relaxed_in": "r²SCAN+U+rVV10 (U = 3 eV on Cu)", "starting_structure": "a calculated one from the Alexandria database"}, "ground_state": {"method": "r²SCAN+U+rVV10", "program": "dft", "energy_above_hull_meV_per_atom": 116, "magnetic_order": "ferromagnetic", "kind_of_order_is_decided_in_this_method": false}, "notes_on_the_results": {"notes": ["The plasma frequency is 1.07 eV at 5° from a, 0.41 at 12° from [01−1] and 0.30 at 8° from [111], with a root mean square of 0.68.", "The resistivity times λ is 64.8 × 10⁻¹⁶ Ω m² at 9° from a, 221 at 12° from [01−1] and 380 at 10° from [111], with a harmonic mean of 133.", "The mean plasma frequency is 0.02 eV for the majority spin and 0.68 eV for the minority spin, which add in squares. In these sums the two spins have 0.00 and 0.46 states per eV and atom. With one relaxation time, the current's spin polarisation is 100%, in favour of the minority spin.", "The remaining notes are on the crystal's structure and ground state.", "The crystal's relaxation began in space group R-3 with 10 atoms in the primitive cell, and didn't keep that symmetry.", "The magnetic order is undecided, since the lowest states are too close to rank with confidence.", "The crystal comes out as a metal with its U, which suits insulators: a U favours moments, and an order of charges or orbitals that would open a gap can be missed."]}, "run_times": {"this_property": ["r²SCAN+U+rVV10 single point with band energies, 6 runs (10 atoms, 392 k-points, spin-polarised): from 32 s (bands at 148 k-points) to 84 s (bands at 547 k-points) on 16 vCPUs, summing to 6.2 min.", "BoltzTraP2, band interpolation and Boltzmann transport, 3 runs (10 atoms, 5 bands): from 3 s (148 irreducible k-points) to 6 s (1,094 irreducible k-points) on 4 vCPUs (AMD EPYC), summing to 12 s.", "Together these used 99 vCPU-minutes."]}}